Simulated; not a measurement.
{"molecule": "PtH", "what": "The cross section and rate for the ionisation of platinum monohydride by electrons, with its polarisability, in the gas", "formula": "HPt", "about": "Each species is calculated as one molecule in vacuum, in its lowest form found. Molecules are chosen to fill series, and some have never been made.", "series": ["The ions of MH, in the gas", "The ions of PtX, in the gas"], "method": {"structure": "The lowest form found of the neutral, a doublet, from starts that the learned potential OrbMol-v2 proposed. It was relaxed in ωB97X-D3(BJ), in PySCF.", "cross_section": "The binary-encounter-Bethe (BEB) model of Kim and Rudd (Phys. Rev. A 50, 3954), a formula with no fitted constant, on the binding and kinetic energies of Hartree–Fock orbitals from PySCF 2.15.1. Those are in def2-TZVP. The level with the largest share (85%) of the orbital that ωB97X-D3(BJ)'s ion lacks is moved to ωB97M-V's vertical ionisation energy, as is any that lies above that, and the others keep Hartree–Fock's energies, which are often too deep. The rates depend strongly on those levels, so they're rougher than the peak. It's the total over all the ions that a collision gives, but leaves out excitation followed by autoionisation. Orbitals of like energies are listed together. Atoms beyond Ne have that basis uncontracted, and SBKJC core potentials, after Huo and Kim (Chem. Phys. Lett. 319, 576). Ionisation from those cores is left out.", "on_G₀W₀'s_levels": "The same sum, on ωB97X-D3(BJ)'s orbitals in that basis, with their binding energies from PySCF's G₀W₀ (density-fitted, by analytic continuation), and with no level moved. Each estimates a band of the photoelectron spectrum, without spin–orbit coupling, though beyond about 20 eV a real band often breaks up into satellites. Levels that DFT puts deeper than 40 eV only keep DFT's energies, and are marked so. A level's make-up is Löwdin's, in the free atoms' orbitals. Each spin has levels of its own, which only roughly stand for the ion's multiplets.", "dipole_and_polarisability": "ωB97M-V without its VV10 term, in PySCF, with all electrons in x2c-TZVPPall and diffuse functions. The polarisability is the electronic part alone, from the dipole in small static fields."}, "checks_against_measurements": ["On 1 measured peak cross section of a transition metal's compound, BEB on Hartree–Fock's levels is off by 0.30 Å² (2.0%), but that is too few to judge. BEB on G₀W₀'s levels is off by 9.7%.", "The rates, and the cross sections away from the peak, aren't checked.", "On 23 measured first photoelectron bands of transition metals' compounds (mostly closed shells), G₀W₀ is off by a mean of 0.25 eV (2.6%) and at most 0.7 eV, which passes the limit of 5% that was set beforehand. Their deeper levels aren't checked.", "On 16 measured polarisabilities (of hydrides, halides, three metallocenes and OsO4), ωB97M-V is off by a mean of 0.31 Å³ (3.6%), which passes the limit of 6% that was set beforehand, as do its trends. It had no case like this one, so this counts as unchecked."], "doubts": ["Some of these results are doubtful; see the notes after them."], "vertical_ionisation_energy_eV": {"ωB97M-V": 9.24, "PBE0-D3(BJ)": 9.36, "r²SCAN-D4": 9.37, "B2GP-PLYP-D3(BJ)": 9.38, "CCSD(T)": 9.31}, "Hartree–Fock_orbitals_[binding_eV,kinetic_eV,electrons]": [[8.9, 25.4, 1, "moved to the ionisation energy"], [10.0, 62.7, 2], [11.0, 62.0, 4], [11.4, 62.2, 2], [13.1, 26.5, 1], [13.9, 43.7, 1], [69.2, 63.6, 5], [70.9, 63.7, 1], [119.3, 48.8, 2]], "BEB_cross_section_Å²": {"10 eV": 0.0703, "12 eV": 0.592, "15 eV": 1.79, "20 eV": 3.54, "30 eV": 5.59, "50 eV": 7.02, "70 eV": 7.24, "100 eV": 7.02, "200 eV": 5.63, "500 eV": 3.37, "1000 eV": 2.06}, "its_peak": {"eV": 68, "Å²": 7.24}, "BEB_rate_coefficient_for_Maxwellian_electrons_m³_per_s": {"kT = 2 eV": {"value": 3e-16, "with_the_methods'_highest_and_lowest_ionisation_energies": [2.9e-16, 3e-16]}, "kT = 3 eV": {"value": 2.2e-15, "with_the_methods'_highest_and_lowest_ionisation_energies": [2.2e-15, 2.2e-15]}, "kT = 5 eV": {"value": 1.3e-14, "with_the_methods'_highest_and_lowest_ionisation_energies": [1.3e-14, 1.3e-14]}, "kT = 10 eV": {"value": 5.9e-14, "with_the_methods'_highest_and_lowest_ionisation_energies": [5.9e-14, 5.9e-14]}}, "on_G₀W₀'s_levels": {"G₀W₀_levels_[binding_eV,kinetic_eV,electrons,make-up]": [[8.8, 61.2, 2, "100% Pt 5d"], [9.0, 30.8, 1, "54% Pt 6s, 34% Pt 5d"], [9.6, 60.8, 4, "100% Pt 5d"], [10.0, 60.9, 2, "100% Pt 5d"], [13.0, 31.2, 1, "49% H 1s, 36% Pt 5d"], [13.3, 37.5, 1, "50% Pt 5d, 42% H 1s"], [61.7, 64.2, 5, "100% Pt 5p", "DFT's"], [62.8, 64.2, 1, "99% Pt 5p", "DFT's"], [107.7, 50.1, 2, "99% Pt 5s", "DFT's"]], "BEB_cross_section_Å²": {"10 eV": 0.286, "12 eV": 1.26, "15 eV": 2.71, "20 eV": 4.66, "30 eV": 6.87, "50 eV": 8.34, "70 eV": 8.52, "100 eV": 8.18, "200 eV": 6.49, "500 eV": 3.85, "1000 eV": 2.34}, "its_peak": {"eV": 67, "Å²": 8.52}, "BEB_rate_coefficient_for_Maxwellian_electrons_m³_per_s": {"kT = 2 eV": 5.6e-16, "kT = 3 eV": 3.6e-15, "kT = 5 eV": 1.8e-14, "kT = 10 eV": 7.6e-14}, "agreement": "Its first level, at 8.80 eV, is 4% below ωB97M-V's vertical ionisation energy without its spin–orbit shift. Its peak is 18% above that on Hartree–Fock's levels, and its rate at kT = 3 eV is 60% above theirs."}, "in_ωB97M-V": {"dipole_moment_D": 1.5, "mean_polarisability_Å³": 5.37}, "atoms_in_ωB97X-D3(BJ)_Å": "Pt 0.000 0.000 0.000; H -0.791 -1.289 -0.216", "notes_on_the_results": {"doubts": ["In ωB97M-V, PtH⁺ at the neutral's structure is a mixture of spins (⟨S²⟩ is 0.38, against 0.00 for a pure singlet), and no energy is corrected for that."]}, "run_times": ["ωB97X-D3(BJ) relaxations of a neutral species, with its vibrations, and its single points in four functionals and with spin–orbit coupling, and its ions at that structure, its Hartree–Fock orbitals and its dipole in small fields, in PySCF (2 atoms): 173 s on 4 vCPUs (AMD EPYC).", "ωB97X-D3(BJ) single points of a neutral and its cation, with the neutral's Hartree–Fock orbitals and G0W0 levels, in PySCF (2 atoms): 12 s on 4 vCPUs (AMD EPYC)."]}